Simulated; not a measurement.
{"formula": "MgTe", "space_group": "F-43m", "property": "point defect", "of": {"defect": "Fe on Mg's site"}, "method": {"name": "r²SCAN+rVV10 supercell at one k-point, searched from several starting structures in PBEsol, corrected for its size, and set against HSE06's band edges", "program": "VASP 6.6.1, with our DFT code for the band edges and the permittivity, and pydefect 0.10.1 for the correction", "known_error": "Twenty-nine levels of Ti to Cu, nearly all in tetrahedral semiconductors, were 0.2 eV from measured ones on average, but both in gaps of over 3.5 eV were 0.8 too high; formation energies were 0.5 eV off for Schottky and Frenkel pairs, nearly all in halides, and a like calculation of neutral oxygen vacancies was 0.8 eV off."}, "notes": ["Charges from +4 to −4 were calculated, in a supercell of 54 atoms whose images lie 13.7 Å apart. There, at one mean-value k-point, away from Γ, VASP relaxed 42 defect structures with PBEsol, and then, with r²SCAN+rVV10, the best at each charge that the defect held. A relaxation stops, often at its first step in the second functional, once it is predicted to gain under 4 meV more in the first or 8 meV in the second, and that gain is counted. One that runs out of steps may have up to 50 meV left. The size correction (after Kumagai and Oba) uses a static permittivity of 7.2.", "Where Fe has a partly filled d or f shell, its levels are less sure, since r²SCAN misplaces such a shell.", "An electron that might trap itself beside it wasn't sought. Only the nearest neighbours are listed, so longer bonds may be left out. HSE06 often makes so wide a gap too narrow, by a few tenths of an eV or, in the widest, by over 2 eV, so levels may lie further from one edge or both than is given, and one just inside the true gap may be missed. The edges' error also passes into the formation energies of charged states, and of those with a shallow or localised carrier.", "The remaining notes are on the crystal's structure and ground state.", "The gap in r²SCAN+rVV10 is typically 20 to 30% too narrow, by our tests.", "With spin–orbit coupling a gap in r²SCAN+rVV10 is usually too narrow, so it needn't be nearer the real one than the gap without."], "caution": "Some of these results are doubtful; see the notes after them.", "values": {"host_band_gap_eV": 3.33, "stable_charges": [1, 0, -1], "transition_levels": [{"charges": "+1/0", "above_valence_band_eV": 0.87, "below_conduction_band_eV": 2.46}, {"charges": "0/-1", "above_valence_band_eV": 2.57, "below_conduction_band_eV": 0.76}], "formation_energy_with_fermi_level_at_valence_band_top_eV": {"+1": -0.27, "0": 0.61, "-1": 3.18}, "formation_energy_with_fermi_level_in_mid_gap_eV": 0.61, "growth_for_these_energies": {"favours_the_defect": "most", "chemical_potentials_from_elements_at_0_K_eV": {"Fe": -0.12, "Mg": -1.97}, "in_equilibrium_with": ["solid FeTe from the Materials Project"]}, "unpaired_electrons": {"+1": 5, "0": 4, "-1": 3}, "capture_of_a_carrier": {"charge_before": 1, "captures": "electron", "zero_phonon_line_eV": 2.46, "relaxation_energy_eV": 0.27, "mean_phonon_energy_meV": 28, "huang_rhys_factor": 9.6, "classical_barrier_to_nonradiative_capture_eV": 4.44, "emission_peak_if_radiative_eV": 2.19, "emission_width_at_300_K_eV": 0.29}}, "structure": {"cell": {"a": 6.441}, "sites": [["Mg", "4a", 0, 0, 0], ["Te", "4c", 0.25, 0.25, 0.25]], "relaxed_in": "r²SCAN+rVV10", "starting_structure": "a calculated one from the Open Quantum Materials Database"}, "ground_state": {"method": "r²SCAN+rVV10", "program": "our DFT code", "energy_above_hull_meV_per_atom": 0, "magnetic_order": "none"}, "notes_on_the_results": {"notes": ["Aligned by the mean electrostatic potential, HSE06's valence-band top lies 0.27 eV below r²SCAN+rVV10's, and its conduction-band bottom 0.02 eV below r²SCAN+rVV10's, whose gap is 3.08 eV with the supercell's settings. These values leave out spin–orbit coupling, which narrows the ground state's gap by 0.26 eV. Unless it is said below, a deep level stays put while those edges move, so its depth changes by that edge's shift.", "At a charge of 0, with four unpaired electrons and 96% of the atoms' spin on one Fe, it has 4 Te at 2.69 Å, where Mg had 4 Te at 2.79 Å. At a charge of −1, with three unpaired electrons and 99% of the atoms' spin on one Fe, it has 4 Te at 2.67 Å, where Mg had 4 Te at 2.79 Å. At a charge of +1, with five unpaired electrons and 86% of the atoms' spin on one Fe, it has 4 Te at 2.64 Å, where Mg had 4 Te at 2.79 Å.", "At a charge of +1 the defect can capture an electron from the conduction-band bottom, which frees 2.46 eV. The atoms then move, by 1.5 amu^½ Å in mass-weighted distance, and give 0.27 eV to phonons, so the emission peaks at 2.19 eV. Of that relaxation, 0.10 eV is the correction for the cell's size, mostly for the ions' polarisation beyond it. The motion and its forces are only those within the cell. By the forces that set off that motion, the phonons' mean energy is 28 meV, and so the Huang–Rhys factor is 9.6. That makes the band 0.21 eV wide at half its height in the cold, and 0.29 eV at 300 K. The two states' parabolas cross 4.4 eV up, which is the classical barrier to capture without light. Any error in HSE06's gap passes into these energies. Stiff modes rule the phonons' mean energy, so the Huang–Rhys factor is a lower bound. This isn't the light of a transition within Fe's own d or f shells, which wasn't calculated. In our tests in GaN, this method's emission peaks were 0.15 to 0.9 eV too low.", "With the Fermi level at the valence-band top, the formation energy is 3.52 eV at a charge of +4, 0.95 eV at +2 and 18.60 eV at −4. By these runs those charges are never stable, and in a larger cell the defect may not keep them.", "With the Fermi level less than 0.27 eV above the valence-band top, or less than 0.15 eV below the conduction-band bottom, its energy is below zero, so it would form until it had pushed the Fermi level back."]}, "run_times": {"this_property": ["Our DFT code, r²SCAN single point, 2 runs (2 atoms): 3 s (5×5×5 k-mesh) and 4 s (8×8×8 k-mesh) on 4 vCPUs (Intel Xeon).", "Our DFT code, r²SCAN single point with band energies, 3 runs (2 atoms): from 3 s (5×5×5 k-mesh, bands at 11 k-points) to 6 s (7×7×7 k-mesh, bands at 4 k-points) on 4 vCPUs, summing to 13 s.", "Our DFT code, HSE06 single point (2 atoms, 4×4×4 k-mesh): 6 s on 16 vCPUs (AMD EPYC).", "Our DFT code, r²SCAN DFPT Γ-point phonons, permittivity and Born charges with their ground state (2 atoms, 5×5×5 k-mesh, further k-points of its own for the field's response): 11 s on 4 vCPUs (AMD EPYC).", "pydefect, finite-size charge corrections, 48 runs: 2 to 4 s each on 4 vCPUs, summing to 1.8 min.", "Its runs, timed or not, include those on the perfect crystal, and any on an element, but not those behind its hull of competing phases."]}}